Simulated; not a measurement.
{"formula": "Ta2MoSeS5", "space_group": "Cm", "property": "lattice thermal conductivity", "of": {"temperature_K": 300}, "method": {"name": "harmonic phonons by finite displacements in r²SCAN+rVV10", "program": "Our DFT code for the forces and phonopy 4.13 for the interpolation, with our own scripts for the force constants and sums", "known_error": "In our tests of r²SCAN, 11 of 136 crystals with a measured structure had an imaginary mode, and in 7 crystals whose lowest mode was at 20i to 73i cm⁻¹, VASP's lay within 9 cm⁻¹ of it."}, "notes": ["The electrons are smeared by 0.15 eV, which weakens any anomaly that comes from the Fermi surface.", "The k-points can move a metal's low modes far: in our tests a denser mesh raised one by half in one metal, and made a large imaginary one real in another.", "The spectrum is that of this magnetic state, and weak moments that the real metal lacks could hide an instability.", "Wavevectors q are in the reciprocal axes of the conventional cell.", "The values leave out spin–orbit coupling."], "caution": "Some of these results are doubtful; see the notes after them.", "structure": {"cell": {"a": 5.727, "b": 9.894, "c": 6.461, "beta": 107.04}, "sites": [["Ta", "4b", 0, 0.1681, 0], ["Mo", "2a", 0.4945, 0, 0.0013], ["Se", "2a", 0.9175, 0, 0.2773], ["S", "2a", 0.7462, 0, 0.7574], ["S", "4b", 0.2513, 0.1649, 0.7503], ["S", "4b", 0.4159, 0.1648, 0.2508]], "relaxed_in": "r²SCAN+rVV10", "starting_structure": "a calculated one, made by putting other elements into a structure from the Materials Project or the Crystallography Open Database and relaxing it with the learned potential PET-OMat"}, "values": {"conductivity_W_per_m_K": null}, "ground_state": {"method": "r²SCAN+rVV10", "program": "our DFT code", "energy_above_hull_meV_per_atom": 18, "magnetic_order": "antiferromagnetic"}, "notes_on_the_results": {"notes": ["No conductivity was calculated, since the Boltzmann equation needs every phonon to be real.", "The imaginary modes weren't calculated again with more k-points, although too few can make one where the bands are steep.", "There are imaginary modes at 2 of the 6 wavevectors that were calculated. The lowest calculated mode is 79i cm⁻¹ at q = (1/2, 1/2, 1/2). It has 66% of its kinetic energy on Ta and 21% on Mo. So in r²SCAN the crystal would distort at 0 K, but that functional can invent such a mode in a magnetic metal. In our test it gave a stable ferromagnet (hcp Co) a mode of about 250i cm⁻¹ in two codes, where PBEsol has a real one at 266 cm⁻¹.", "The remaining notes are on the crystal's structure and ground state.", "The crystal's relaxation moved far from the starting structure.", "Only some starts reach its moments, and DFT often gives such a metal moments that the real one lacks, so this one's may not be real.", "Spin–orbit coupling takes the ground state's density of states at the Fermi level from 0.44 to 0.58 per eV per atom.", "Spin–orbit coupling takes the ground state's largest spin moment from 0.37 to 0.13 μB."]}, "run_times": {"this_property": ["Our DFT code, r²SCAN+rVV10 single point, 130 runs (spin-polarised): from 40 s (18 atoms, 192 k-points) to 4.1 min (36 atoms, 96 k-points) on 16 vCPUs, summing to 4.8 h.", "phonopy, phonon spectrum and thermal properties from given force constants (9 atoms): 2 s on 4 vCPUs (AMD EPYC).", "phonopy, phonon density of states from given force constants (9 atoms): 2 s on 4 vCPUs (AMD EPYC).", "Together these used 77 vCPU-hours."]}}